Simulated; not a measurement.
{"formula": "Ag4Se2F", "space_group": "Cmcm", "property": "orbital make-up of the electronic states", "method": {"name": "r²SCAN, with Löwdin's projections of the states", "program": "our DFT code", "known_error": "In our tests on 61 crystals, our DFT code and VASP agreed within 0.05 eV on a centre and 1 point on a share nine times in ten, but another choice of orbitals often changes a share by 10 to 60% of itself, and typically moves a centre by 0.1 eV, or by 0.3 for an early metal's d and 0.7 for a metal's p."}, "notes": ["Our DFT code projects the states on free atoms' orbitals, made orthogonal by Löwdin's method, and our own script averages over energy, so counts and shares are approximate.", "A shell's centre is the mean energy of the middle 80% of its filled states, over all its element's atoms, and its marks are the means around their 10% and 90% points. Its count includes its share of the bonds, so a formally empty shell has one too.", "What a shell has below the lowest energy that is counted, as in the 2s bands of N, O and F, is left out, so its count can be short.", "Energies are from the Fermi level, and states are counted down to −12 eV. A shell may have gaps between its marks, so its centre is a mean and needn't be a level. Weight in a distant band can pull a mark far out, and the centre too.", "Densities of states are of both spins, and are converged to about 5%, except beside narrow peaks and in dips. Those at the Fermi level are averaged over about 0.1 eV, so beside a steep edge they take in its tail.", "The rest of the states lies in shells that aren't named, such as most elements' outer s, or in no orbital, as between the atoms. Most metals' empty p shells aren't projected on, so their neighbours' counts and shares take in part of that weight.", "These states are calculated without spin–orbit coupling, which would split Se 4p."], "values": {"filled_shells": {"Ag 4d": {"electrons_per_atom": 9.8, "centre_eV": -3.61, "lower_mark_eV": -5.1, "upper_mark_eV": -2.2}, "Se 4p": {"electrons_per_atom": 4.7, "centre_eV": -3.01, "lower_mark_eV": -5.6, "upper_mark_eV": -0.6}, "F 2p": {"electrons_per_atom": 5.7, "centre_eV": -4.14, "lower_mark_eV": -5.5, "upper_mark_eV": -1.9}}, "states_at_the_fermi_level_per_eV_per_atom": 0.22, "mean_states_per_eV_per_atom_in_ranges_from_the_fermi_level": {"−1.5 to 0 eV": 0.55, "−0.3 to 0 eV": 0.24, "0 to 0.3 eV": 0.23, "0 to 1.5 eV": 0.1}, "shares_at_the_fermi_level_percent": {"Se 4p": 56, "Ag 4d": 29, "F 2p": 4, "the rest": 11}, "states_at_the_fermi_level_per_eV_per_atom_of_its_element": {"Ag 4d": 0.11, "Se 4p": 0.43, "F 2p": 0.056}}, "structure": {"cell": {"a": 3.723, "b": 8.837, "c": 16.281}, "sites": [["Ag", "4a", 0, 0, 0], ["Ag", "4c", 0, 0.3906, 0.25], ["Ag", "8f", 0, 0.3336, 0.6467], ["Se", "8f", 0, 0.3728, 0.0916], ["F", "4c", 0, 0.1013, 0.25]], "relaxed_in": "r²SCAN", "starting_structure": "a calculated one from the Alexandria database"}, "ground_state": {"method": "r²SCAN", "program": "our DFT code", "energy_above_hull_meV_per_atom": 35, "magnetic_order": "none"}, "notes_on_the_results": {"notes": ["Within 1.5 eV of the Fermi level the density of states, per eV and atom and averaged over about 0.1 eV, is highest (0.81) at −0.95 eV. Within 1.5 eV of the Fermi level it is lowest (0.019) at +1.30 eV."]}, "run_times": {"this_property": ["Our DFT code, r²SCAN single point with density of states (14 atoms, 300 k-points, 1,444-point k-mesh for the density of states): 58 s on 16 vCPUs (Intel Xeon)."]}}